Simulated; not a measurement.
{"formula": "Ca2AgSi", "space_group": "R3m", "property": "magnetic moments under pressure", "method": {"name": "r²SCAN+rVV10, from cells of slightly less and more volume with the shape and atoms relaxed, at 0 K", "program": "dft", "known_error": "In our tests of r²SCAN on three strongly magnetic metals, the net moment's fall with pressure was within 12% of the measured one in two of them, but three times too small in YFe₂, and in 29 crystals whose d ln m/d ln V was 1 or more, another meta-GGA found no magnetic order in half, and typically differed by a factor of two in the rest."}, "notes": ["Its molecules, chains or layers are only weakly bound to one another, so the modulus, and any slope per GPa, is rough."], "caution": "The crystal's structure or ground state is in some doubt; see the notes after the results.", "structure": {"cell": {"a": 4.355, "c": 21.579}, "sites": [["Ca", "3a", 0, 0, 0], ["Ca", "3a", 0, 0, 0.1725], ["Ag", "3a", 0, 0, 0.4188], ["Si", "3a", 0, 0, 0.7551]], "relaxed_in": "r²SCAN+rVV10", "starting_structure": "a guess, made by putting other elements into a known structure and scaling its cell"}, "values": {"log_moment_slope_with_log_volume": -1.27, "hydrostatic_bulk_modulus_GPa": 25.4}, "ground_state": {"method": "r²SCAN+rVV10", "program": "dft", "energy_above_hull_meV_per_atom": 158, "magnetic_order": "ferromagnetic", "kind_of_order_is_decided_in_this_method": false}, "notes_on_the_results": {"notes": ["With 2% less and more volume (steps of 0.02 in ln V), and the shape and atoms relaxed, in the same magnetic order, the pressure changes by +0.53 and −0.48 GPa, which is a bulk modulus of 25.4 GPa. Each 1% of volume changes a by 0.14% and c by 0.73%.", "The integral of the spin density's size, which is 0.19 μB per atom, changes by +2.23% when squeezed and by −2.86% when stretched, so d ln m/d ln V is −1.27. The net moment changes by +0.018 and −0.023 μB per formula unit.", "The remaining notes are on the crystal's structure and ground state.", "Another structure of this formula, one built by analogy with a form of Ca₂AgSn, in space group Fm-3m, lies 85 meV per atom below the crystal.", "The magnetic order is undecided, since a rougher run with opposed spins, which are slight within the atomic spheres, ended near or below parallel spins and wasn't followed up. DFT often gives a metal weak moments that the real one lacks, so this one's may not be real."]}, "run_times": {"this_property": ["r²SCAN+rVV10 relaxation in a fixed cell, 5 runs (4 atoms, 2,048 k-points, spin-polarised): from 65 s (2 steps) to 2.0 min (3 steps) on 16 vCPUs (Intel Xeon), summing to 6.9 min."]}}